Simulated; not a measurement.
{"formula": "LaZnAl", "space_group": "Ima2", "property": "optical response and colour of a metal", "method": {"name": "r²SCAN", "program": "dft", "known_error": "In our tests on 21 metals, its reflectance near 633 nm missed the measured one by 4 percentage points in the median, but by 19 to 28 in copper, TiN and AuAl₂, and in an earlier test by 38 in VN."}, "notes": ["The spectrum is that of independent particles, without local fields or spin–orbit coupling. The free electrons' damping isn't calculated, but taken as 0.1 eV. The transitions between bands are smeared by 0.1 eV, and their lifetimes, which would smooth peaks and dips, are left out.", "A reflectance is a flat surface's at normal incidence, and the colour is that of its mirror reflection in daylight. They and ε are means over polarisations. The film is free-standing and has that mean ε, and the sunlight is AM1.5G. The sphere is far smaller than the wavelength, and a value for a range is a mean over photon energy. The dip is the lowest clear local minimum from 390 to 750 nm, and its place is only rough.", "r²SCAN misplaces the f levels of La, so the transitions from or to them are unreliable.", "The lowest plasmon is taken as the first energy at which ε₁ rises through zero with an ε₂ under 2, or under 5 if that zero is sharp. The strongest peak of energy loss can lie far higher. Over 8 eV ε₁ often grazes zero, so the plasmon can be many eV wide, and another zero could have counted. Its energy hasn't been tested against measurement."], "caution": "The crystal's structure or ground state is in some doubt; see the notes after the results.", "structure": {"cell": {"a": 4.711, "b": 7.584, "c": 7.746}, "sites": [["La", "4b", 0.25, 0.2074, 0], ["Zn", "4b", 0.25, 0.5848, 0.1827], ["Al", "4b", 0.25, 0.5902, 0.8068]], "relaxed_in": "r²SCAN", "starting_structure": "a calculated one from the Alexandria database"}, "values": {"unscreened_plasma_energy_of_free_electrons_eV": 2.06, "least_unscreened_plasma_energy_over_polarisations_eV": 1.88, "polarisation_of_plasmon_and_onset": "along b", "lowest_plasmon_eV": 12.39, "interband_onset_eV": null, "reflectance_percent": {"450 nm": 62, "550 nm": 58, "633 nm": 57, "650 nm": 57}, "permittivity_at_633_nm": {"ε1": -0.41, "ε2": 25}, "dip_in_reflectance": {"wavelength_nm": 630, "reflectance_percent": 57}, "interband_ε2": {"0.5 eV": 51, "0.75 eV": 49, "1 eV": 41, "1.25 eV": 39, "1.5 eV": 29, "2 eV": 25, "3 eV": 13, "5 eV": 7.2}, "plasmonic_quality_−ε1/ε2_at_633_nm": 0.02, "colour_CIELAB": {"L*": 81, "a*": 0, "b*": -3, "C*": 3}, "sunlight_absorbed_by_an_opaque_piece_percent": 40, "daylight_through_a_10_nm_film_percent": 18, "width_of_hyperbolic_range_eV": 0.0, "absorption_of_a_small_sphere_in_water_um2_per_um3": {"400 to 700 nm": 13, "700 to 1350 nm": 4.2}, "mean_interband_ε2_from_800_to_2500_nm": 42}, "ground_state": {"method": "r²SCAN", "program": "dft", "energy_above_hull_meV_per_atom": 8, "magnetic_order": "none"}, "notes_on_the_results": {"notes": ["The free electrons' plasma energy is 2.06 eV (2.0 along a, 2.3 along b and 1.9 along c). The plasmon is given for light polarised along b, where the crystal conducts best. That polarisation's ε₁ first rises through zero at 0.27 eV, but with an ε₂ of 83 that is too damped to count as a plasmon. The lowest zero that is sharp, or has little loss, is the plasmon at 12.39 eV.", "For light polarised along b, the ε₂ of the transitions between bands is already over 1 at 0.3 eV, the lowest energy that is looked at, so no onset is given. A clear window, in which it stays under 1 just above the plasmon, is looked for only where the plasmon lies under 5 eV.", "At 633 nm, by axis, ε is 3.4 + 22i along a, −3.4 + 32i along b and −1.3 + 22i along c. Depending on the polarisation, it reflects 53% along a, 63% along b and 56% along c, a contrast of 10 points.", "The absorption of a small sphere of it in water has no strong, clear peak between 0.5 and 5 eV, but rises to 75 μm² per μm³ by 5 eV. The sphere's plasmon needs ε₁ near −3.5 and a small ε₂.", "From 1.17 eV to 2.35 eV, ε₁ is negative for one polarisation and positive for another, and that is the widest of several such stretches. But to count as hyperbolic it has to be larger in size than ε₂ in both, and no such range is 0.05 eV wide. Within that stretch it comes nearest at 1.40 eV, where ε is 4.2 + 28i along a, 13 + 32i along b and −14 + 32i along c.", "The remaining notes are on the crystal's structure and ground state.", "Another structure of this formula, one from the Materials Project in space group C2/m, lies 5 meV per atom below the crystal."]}, "run_times": {"this_property": ["r²SCAN single point with independent-particle optics (6 atoms, 500 k-points, 250-point k-mesh for the optics, 91 bands, k·p interpolation between the k-points): 2.0 min on 4 vCPUs (Intel Xeon)."]}}